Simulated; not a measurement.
{"conductor": "WC (WC type)", "boundary": "(42-61) twin boundary", "disorientation_deg": 43, "series": ["The resistance of grain boundaries in WC (WC type): twins by 180° about the boundary's normal", "The resistance of the (42-61) twin boundary in WC type conductors"], "method": "Landauer transmission at zero bias between two semi-infinite perfect crystals, from plane-wave PAW DFT in our DFT code, in r²SCAN, PBEsol, LAK (the meta-GGA of Lebeda, Aschebrock and Kümmel) and PBEsol+SOC (with spin–orbit coupling), all on one structure. The junction's potential comes from a slab of 288 atoms, with about 25 Å or more of each crystal, k-points that span 57 Å or more, Fermi–Dirac occupations at 300 K and no search for lower electronic states. Each crystal's potential comes from a bulk run of its own. The plane waves fade out smoothly around 390 eV in r²SCAN, 390 eV in PBEsol, 570 eV in LAK and 390 eV in PBEsol+SOC. The conductance per area, G, is averaged over the electrons' energies at 300 K, with the atoms at rest, and is summed over 1,013 inequivalent k-points in r²SCAN, which the program refined. With G₁ and G₂ the perfect crystals' ballistic conductances, the specific resistance is 1/G − (1/G₁ + 1/G₂)/2, a formula that takes the arriving electrons' directions to be randomised. 1 fΩ m² is 10⁻¹⁵ Ω m². In r²SCAN, PBEsol, LAK and PBEsol+SOC we left out the program's second self-consistent run, at 300 K and on refined k-points.", "structure_found_by": "The clean boundary is flat, ordered and at 0 K. 2,660 trials on interatomic potentials, ranked by the learned potential PET-MAD, proposed its forms, at the crystal's own composition. r²SCAN relaxed the best in a periodic bicrystal, whose boundaries are about 13 Å apart, and this is the lowest that ended soundly, or the simplest that ties with it. It was then set between two perfect crystals at r²SCAN's lattice, which were held at the offset of that bicrystal's grains, and r²SCAN relaxed the 18 Å between them again, in a slab with about 7 Å or more of each.", "tests": "On 15 ordered grain boundaries in 11 conductors, 25 Å of each crystal in the slab changed the resistance by at most 0.5%. Relaxing a region about 10 Å thicker around each of those boundaries changed its resistance by at most 2%. As a second code, SIESTA with TBtrans repeated 200 of our smaller ordered boundaries in PBEsol, on the same structures and by the same formula. Of those, 95 had a guest, and 183 were drawn at random. It gave no result on 2 more. Our DFT code's whole resistance differed from SIESTA's by a median 1.3%, and by at most 20%.", "lab_check": "We found no usable measurement of the resistance of a boundary or fault in such a compound. On elemental metals' clean boundaries this method missed its lab check, as in earlier studies, since real polycrystals resisted up to several times as much.", "doubts": ["Some of these results are doubtful; see the notes after them."], "results": {"r²SCAN": {"specific_resistance_fOhm_m2": 8.87, "conductance_per_fOhm_m2": 0.07963, "perfect_crystal's_ballistic_conductance_per_fOhm_m2": 0.271, "percent_of_channels_reflected": 70.6, "program's_estimate_of_the_k_sum's_error_in_the_conductance_percent": 0.8}, "PBEsol": {"specific_resistance_fOhm_m2": 7.71, "conductance_per_fOhm_m2": 0.09077, "perfect_crystal's_ballistic_conductance_per_fOhm_m2": 0.303, "percent_of_channels_reflected": 70.0, "program's_estimate_of_the_k_sum's_error_in_the_conductance_percent": 0.8}, "LAK": {"specific_resistance_fOhm_m2": 11.0, "conductance_per_fOhm_m2": 0.06269, "perfect_crystal's_ballistic_conductance_per_fOhm_m2": 0.204, "percent_of_channels_reflected": 69.2, "program's_estimate_of_the_k_sum's_error_in_the_conductance_percent": 0.8}, "PBEsol+SOC": {"specific_resistance_fOhm_m2": 8.61, "conductance_per_fOhm_m2": 0.08152, "perfect_crystal's_ballistic_conductance_per_fOhm_m2": 0.274, "percent_of_channels_reflected": 70.2, "program's_estimate_of_the_k_sum's_error_in_the_conductance_percent": 0.8}}, "range_across_methods_as_percent_of_their_mean": 36.7, "resistivity_that_one_such_boundary_across_a_line_every_10_nm_would_add_uOhm_cm": {"r²SCAN": 88.7, "PBEsol": 77.1, "LAK": 110, "PBEsol+SOC": 86.1}, "copper_calculated_likewise": {"boundary": "Σ5 (210)[001] symmetric tilt boundary", "specific_resistance_fOhm_m2": {"r²SCAN": 0.142, "PBEsol": 0.14, "LAK": 0.146}, "this_boundary's_over_that": {"r²SCAN": 62, "PBEsol": 55, "LAK": 75}}, "the_boundary": {"about": "In r²SCAN, for the clean boundary in the periodic bicrystal. A bond joins unlike atoms within 2.75 Å. An atom is disturbed if its neighbours lie, as a root mean square, over a tenth of the shortest bond from their places in either grain.", "lattice_constants_A": [2.913, 2.913, 2.836], "energy_J_m2": 4.102, "excess_volume_A3_per_A2": 0.36, "repeat's_area_A2": 44.3, "the_boundary's_plane_is": "no mirror or glide plane", "disturbed_atoms_per_nm2": 54.2, "net_bonds_missing_per_nm2": 15.8, "shortest_distances_A": {"bicrystal": {"C–C": 2.63, "C–W": 1.99, "W–W": 2.62}, "bulk": {"C–C": 2.84, "C–W": 2.2, "W–W": 2.84}}}, "its_electrons": {"method": "r²SCAN", "percent_reflected_at_0.15_eV_below_the_Fermi_level_at_it_and_0.15_eV_above": [69, 70, 74], "least_and_most_Bader_charge_e": {"between_the_crystals": {"W": [1.04, 1.71], "C": [-1.51, -1.28]}, "in_the_lower_crystal": {"C": -1.49, "W": 1.49}}}, "structure": {"repeat_in_the_plane_A": [[6.3756, 0.0, 0.0], [-3.049, 6.9512, 0.0]], "lower_crystal": {"fills_the_heights_below_A": 3.651, "vectors_A": [[6.3756, 0.0, 0.0], [-3.049, 6.9512, 0.0], [-2.5225, 1.2072, 0.4701]], "atoms_A": [["W", 3.375, 2.535, 4.787], ["C", 2.779, 4.04, 6.275]]}, "atoms_between_A": [["W", 2.043, 0.119, 3.847], ["C", -0.409, 4.955, 3.923], ["W", -0.48, 1.327, 4.315], ["C", 3.443, 6.162, 4.394], ["W", 3.374, 2.534, 4.785], ["C", 3.969, 0.419, 4.864], ["W", 0.853, 3.742, 5.258], ["C", 1.448, 1.626, 5.334], ["W", -1.671, 4.947, 5.724], ["C", -1.076, 2.834, 5.801], ["W", 2.18, 6.155, 6.194], ["C", 2.777, 4.04, 6.274], ["W", 2.709, 0.413, 6.667], ["C", 0.258, 5.251, 6.739], ["W", 0.186, 1.62, 7.133], ["C", -2.268, 6.451, 7.214], ["W", 4.036, 2.828, 7.604], ["C", 4.629, 0.71, 7.679], ["W", 1.518, 4.036, 8.079], ["C", 2.119, 1.909, 8.157], ["W", -1.003, 5.242, 8.54], ["C", -0.409, 3.128, 8.603], ["W", 2.842, 6.444, 8.995], ["C", 3.426, 4.336, 9.108], ["W", 3.388, 0.71, 9.508], ["C", 0.922, 5.547, 9.566], ["W", 0.864, 1.926, 9.952], ["C", -1.566, 6.739, 10.027], ["W", 4.671, 3.111, 10.395], ["C", 5.344, 1.066, 10.423], ["C", 2.793, 2.179, 10.958], ["W", 2.18, 4.28, 10.984], ["C", 0.212, 3.534, 11.131], ["W", -0.395, 5.504, 11.368], ["W", 3.412, 6.702, 11.695], ["C", 4.113, 4.72, 11.902], ["C", 1.45, 5.823, 12.334], ["W", -0.202, 2.552, 12.809], ["W", 2.409, 1.472, 12.999], ["C", 1.778, 3.385, 13.292], ["C", 4.357, 2.166, 13.763], ["W", 4.96, 0.18, 13.795], ["W", -1.873, 5.903, 14.054], ["C", 0.545, 1.014, 14.18], ["W", 0.64, 4.707, 14.497], ["C", -0.051, 6.814, 14.627], ["W", 3.131, 3.479, 14.984], ["C", 2.572, 5.591, 15.109], ["C", -1.305, 4.406, 15.529], ["W", -0.729, 2.288, 15.542], ["W", 1.801, 1.08, 15.967], ["C", 1.226, 3.211, 16.029], ["W", 1.274, 6.83, 16.466], ["C", 3.712, 1.995, 16.519], ["W", 3.81, 5.618, 16.901], ["C", -0.117, 0.782, 16.996], ["W", -0.047, 4.42, 17.363], ["C", -0.649, 6.53, 17.456], ["W", 2.475, 3.212, 17.839], ["C", 1.878, 5.325, 17.923], ["W", 4.995, 2.004, 18.321], ["C", 4.402, 4.121, 18.388], ["W", 1.143, 0.795, 18.788], ["C", 0.548, 2.915, 18.859], ["W", 0.616, 6.539, 19.257], ["C", 3.068, 1.706, 19.335], ["W", 3.14, 5.332, 19.725], ["C", 5.593, 0.497, 19.805], ["W", -0.712, 4.126, 20.193], ["C", -1.31, 6.241, 20.273], ["W", 1.81, 2.92, 20.664], ["C", 1.214, 5.034, 20.743], ["W", 4.332, 1.713, 21.136], ["C", 3.736, 3.827, 21.213], ["W", 0.479, 0.504, 21.604], ["C", -0.117, 2.619, 21.681]], "upper_crystal": {"fills_the_heights_above_A": 21.878, "vectors_A": [[-6.3756, 0.0, 0.0], [3.049, -6.9512, 0.0], [2.5225, -1.2072, 0.4701]], "atoms_A": [["W", -0.048, 4.417, 17.373], ["C", 0.548, 2.911, 18.862]]}}, "notes_on_the_results": {"doubts": ["Few or none of the search's random starts led straight to this form, so a lower one may well exist."]}, "run_times": ["r²SCAN relaxation between two leads, in our DFT code (136 atoms): 789 s on 32 vCPUs (Intel Xeon).", "r²SCAN transmission in our DFT code (288 atoms): 475 s on one H100.", "PBEsol transmission in our DFT code (288 atoms): 522 s on one H100.", "LAK transmission in our DFT code (288 atoms): 643 s on one H100.", "transmission in our DFT code, with no result as it ran out of memory: 274 s on one H100.", "PBEsol+SOC transmission in our DFT code, in which at least one calculation stopped for want of memory: 691 s on 32 vCPUs (AMD EPYC).", "PBEsol+SOC transmission in our DFT code (288 atoms): 5,023 s on one H100."]}